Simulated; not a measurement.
{"formula": "Mo2Rh3Pt3", "space_group": "Pm", "property": "optical response and colour of a metal", "method": {"name": "r²SCAN", "program": "dft", "known_error": "In our tests on 21 metals, its reflectance near 633 nm missed the measured one by 4 percentage points in the median, but by 19 to 28 in copper, TiN and AuAl₂, and in an earlier test by 38 in VN."}, "notes": ["The spectrum is that of independent particles, without local fields or spin–orbit coupling. The free electrons' damping isn't calculated, but taken as 0.1 eV. The transitions between bands are smeared by 0.1 eV, and their lifetimes, which would smooth peaks and dips, are left out.", "A reflectance is a flat surface's at normal incidence, and the colour is that of its mirror reflection in daylight. They and ε are means over polarisations. The film is free-standing and has that mean ε, and the sunlight is AM1.5G. The sphere is far smaller than the wavelength, and a value for a range is a mean over photon energy. The dip is the lowest clear local minimum from 390 to 750 nm, and its place is only rough.", "The lowest plasmon is taken as the first energy at which ε₁ rises through zero with an ε₂ under 2, or under 5 if that zero is sharp."], "values": {"unscreened_plasma_energy_of_free_electrons_eV": 3.53, "least_unscreened_plasma_energy_over_polarisations_eV": 3.23, "polarisation_of_plasmon_and_onset": "in the direction in which the crystal conducts best", "lowest_plasmon_eV": null, "interband_onset_eV": null, "reflectance_percent": {"450 nm": 71, "550 nm": 65, "633 nm": 63, "650 nm": 63}, "permittivity_at_633_nm": {"ε1": 9.0, "ε2": 45}, "dip_in_reflectance": {"wavelength_nm": 660, "reflectance_percent": 63}, "interband_ε2": {"0.5 eV": 112, "0.75 eV": 61, "1 eV": 55, "1.25 eV": 47, "1.5 eV": 44, "2 eV": 45, "3 eV": 30, "5 eV": 8.3}, "colour_CIELAB": {"L*": 85, "a*": 0, "b*": -4, "C*": 4}, "sunlight_absorbed_by_an_opaque_piece_percent": 33, "daylight_through_a_10_nm_film_percent": 8, "width_of_hyperbolic_range_eV": 0.0, "absorption_of_a_small_sphere_in_water_um2_per_um3": {"400 to 700 nm": 6.1, "700 to 1350 nm": 2.8}, "mean_interband_ε2_from_800_to_2500_nm": 58}, "structure": {"cell": {"a": 5.483, "b": 4.445, "c": 5.513, "beta": 119.52}, "sites": [["Mo", "1a", 0, 0, 0], ["Mo", "1b", 0.3322, 0.5, 0.6815], ["Rh", "1a", 0.0041, 0, 0.5106], ["Rh", "1a", 0.4989, 0, 0.9999], ["Rh", "1b", 0.8402, 0.5, 0.6823], ["Pt", "1a", 0.5014, 0, 0.5124], ["Pt", "1b", 0.3301, 0.5, 0.1745], ["Pt", "1b", 0.8372, 0.5, 0.1785]], "relaxed_in": "r²SCAN", "starting_structure": "a calculated one from the Open Quantum Materials Database"}, "ground_state": {"method": "r²SCAN", "program": "dft", "energy_above_hull_meV_per_atom": 43, "magnetic_order": "none"}, "notes_on_the_results": {"notes": ["The free electrons' plasma energy is 3.53 eV (3.7 nearly perpendicular to the ab plane, 3.6 at 7° from a and 3.2 along b). The plasmon is given for light polarised in the direction in which the crystal conducts best. That polarisation's ε₁ first rises through zero at 0.77 eV, but with an ε₂ of 63 that is too damped to count as a plasmon. That polarisation has no plasmon up to 24 eV.", "For light polarised in the direction in which the crystal conducts best, the ε₂ of the transitions between bands is already over 1 at 0.3 eV, the lowest energy that is looked at, so no onset is given.", "At 633 nm, depending on the polarisation, the reflectance runs from 61 to 67%, a contrast of 5 points by the unrounded values.", "The absorption of a small sphere of it in water has no strong, clear peak between 0.5 and 5 eV, but rises to 52 μm² per μm³ by 5 eV. The sphere's plasmon needs ε₁ near −3.5 and a small ε₂.", "From 0.72 eV to 1.15 eV, ε₁ is negative for one polarisation and positive for another, and that is the widest of several such stretches. But to count as hyperbolic it has to be larger in size than ε₂ in both, and no such range is 0.05 eV wide. Within that stretch it comes nearest at 0.80 eV, where ε is −7.4 + 68i at 20° from a and 6.4 + 55i along b."]}, "run_times": {"this_property": ["r²SCAN single point with independent-particle optics (8 atoms, 504 k-points, 252-point k-mesh for the optics, 146 bands, k·p interpolation between the k-points): 2.9 min on 4 vCPUs (AMD EPYC)."]}}